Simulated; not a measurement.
{"material": "Pm-3m SrTiO₃(100) on Fm-3m Ir(100)", "what": "A dielectric film's permittivity, and the inverse capacitance of its ideal interface, calculated in r²SCAN+rVV10", "check_against_measurements": "The interface capacitance from this method failed its check against measurements, so it is only an ideal, abrupt interface's and shouldn't be taken for a real device's. On six measured capacitors it did worse than guessing, being about 60 m²/F too low for two of amorphous Al₂O₃, for which sapphire stood in, and from 7 too low to 9 too high for the others. The permittivities were far better than guessing, but also missed the bars that were set beforehand: the static one through a few crystals with soft modes, and the electronic one narrowly.", "cell": {"method": "Both lattices are from r²SCAN+rVV10 in VASP, and the electrode is strained to fit the film. This is the pair's smallest fit, whose faces needn't be those that would grow. The learned potential PET-MAD, with D3's dispersion, relaxed 32 placings and chose the endings and how the two lie. r²SCAN+rVV10 in our DFT code then relaxed the stack to 0.01 eV/Å, within any symmetry that it nearly had, and with the electrode's last 3 Å held where that potential left it. The DFT runs have no spin. It wasn't searched for unstable modes, and nothing tests whether the two would react.", "film": {"bulk_lattice_lengths_A": [3.902, 3.902, 3.902], "atoms": 30, "thickness_between_outer_atoms_A": 21.4, "plane_at_the_interface_before_relaxing": "1 Ti and 2 O"}, "electrode": {"bulk_lattice_lengths_A": [3.833, 3.833, 3.833], "atoms": 10, "thickness_between_outer_atoms_A": 7.5, "plane_at_the_interface_before_relaxing": "2 Ir", "strain_in_the_plane": "+1.8% and +1.8%"}, "shortest_distance_across": "2.07 Å, from the electrode's Ir to the film's O"}, "with_frozen_ions": {"method": "r²SCAN+rVV10, with electrons and then holes drawn in by a charged sheet over the film. The ions are frozen.", "program": "our DFT code", "no_value": "The gate changed the filling of the film's own levels by more than our limit, which is 2% of the added carriers, with both electrons and holes. That says nothing of a real stack's leakage, since this functional's gaps are too narrow and the levels may belong to the film's cut faces."}, "bulk_crystal": {"method": "The dielectric response of the film's bulk crystal in r²SCAN+rVV10, along the film's normal, at 0 K and in a fixed cell", "program": "our DFT code", "known_error": "Against measurements, the electronic value was 5% too high on average (41 crystals). The static one was a median of 5% off (43), but up to 60% too high where a mode is soft, and over three times too high in rutile.", "why_null": "The crystal has an unstable mode at 0 K, and so no static permittivity.", "pressure_at_this_lattice_GPa": -0.8, "static_permittivity": null, "electronic_permittivity": 5.65}, "structure": {"about": "As relaxed above. The first 30 atoms are the film's.", "cell_in_the_plane_A": [[3.902, 0.0], [0.0, 3.902]], "symbols": "Sr O Ti O O Sr O Ti O O Sr O Ti O O Sr O Ti O O Sr O Ti O O Sr O Ti O O Ir Ir Ir Ir Ir Ir Ir Ir Ir Ir", "positions_A": "0.00 0.00 36.67; 1.95 1.95 36.89; 1.95 1.95 34.99; 3.90 1.95 34.94; 1.95 3.90 34.94; 0.00 0.00 32.93; 1.95 1.95 32.98; 1.95 1.95 31.04; 0.00 1.95 31.03; 1.95 0.00 31.03; 0.00 0.00 29.08; 1.95 1.95 29.08; 1.95 1.95 27.14; 0.00 1.95 27.13; 1.95 0.00 27.13; 0.00 0.00 25.19; 1.95 1.95 25.19; 1.95 1.95 23.25; 0.00 1.95 23.24; 1.95 0.00 23.24; 0.00 0.00 21.30; 1.95 1.95 21.29; 1.95 1.95 19.35; 0.00 1.95 19.35; 1.95 3.90 19.35; 3.90 0.00 17.44; 1.95 1.95 17.40; 1.95 1.95 15.45; 3.90 1.95 15.53; 1.95 0.00 15.53; 0.00 1.95 6.00; 3.90 3.90 7.78; 3.90 1.95 9.71; 3.90 3.90 11.63; 0.00 1.95 13.47; 1.95 3.90 6.00; 1.95 1.95 7.78; 1.95 0.00 9.71; 1.95 1.95 11.58; 1.95 3.90 13.47"}, "run_times": ["structure search with the learned potential PET-MAD and D3 (40 atoms): 101 s on 16 vCPUs (AMD EPYC).", "r²SCAN+rVV10 relaxation of the stack in our DFT code (40 atoms): 36 s on 16 vCPUs (AMD EPYC).", "r²SCAN+rVV10 gating of the stack with frozen ions in our DFT code, 2 runs (40 atoms): 86 to 113 s each on 16 vCPUs (AMD EPYC, Intel Xeon).", "r²SCAN+rVV10 dielectric response of the bulk crystal in our DFT code (5 atoms): 20 s on 16 vCPUs (AMD EPYC)."]}